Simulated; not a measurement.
{"property": "capture of carriers at a defect's level", "host": "α-Al₂O₃", "formula": "Al2O3", "space_group": "R-3c", "defect": "Ga on a site of Al next to Si on a site of Al", "symbol": "Ga_Al–Si_Al", "level": "(-1/-2)", "method": "Every value is calculated by DFT, and not measured, in our plane-wave PAW DFT code. Each is under its method's name: the screened hybrid HSE06; DD-r²SCAN, which is r²SCAN with a share of 1/ε∞ = 0.322 of unscreened exact exchange; the middle-range hybrid HISS; or plain r²SCAN, whose gap is too narrow. The cell has 190 sites, on r²SCAN's lattice, with one mean-value k-point and smooth cutoffs centred on 510 eV (HSE06 and HISS) and 540 eV (DD-r²SCAN and r²SCAN). Each charge's start came from a search of many sites, shapes and spins in r²SCAN and HSE06, on an earlier build. HSE06 relaxed those starts. To find two states that a downhill path joins, one charge's structure is then given the other charge and relaxed. Each method relaxed both states at those spins, and followed each along the line through the minima, with closed shells kept unpolarised. Lower electronic states were searched for at both minima's structures, and not at the other points. The points take a looser SCF tolerance than the default, which moved a test's energy by under 0.2 meV. Where the carrier leaves its orbital on the defect, the difference of the two curves is extended as a straight line. Levels have Kumagai and Oba's correction (Phys. Rev. B 89, 195205), and count from that method's own band edges. The ions beyond the cell are added, as a second vibration that a point charge displaces, to the relaxation energies, Huang–Rhys factors, light, barriers and cross-sections. Cross-sections follow Alkauskas, Yan and Van de Walle (Phys. Rev. B 90, 075202), on each method's anharmonic curves. All take HSE06's electron–phonon coupling with the bands within 26 meV of the edge, uncorrected for the cell's charge, and a point charge's Sommerfeld factor at HSE06's harmonic mean mass. That analysis is by our own code. There is no spin–orbit coupling, dispersion term, vibrational entropy or narrowing of the gap by vibrations.", "lab_check": {"result": "This kind missed most of the marks that were set before it was compared with measurements. Only its levels passed. The figures are HSE06's, mostly for Si, Ge and GaN, and no gate oxide or silicon nitride was checked.", "levels": "Passed in HSE06 and DD-r²SCAN, and missed in the other two. 55 of 57 were found, and missed by 0.13 eV on average (10% of the gap), and by up to 0.67. DD-r²SCAN's missed by 0.13, HISS's by 0.18 and r²SCAN's by 0.28. Differences within a host missed by 0.14 eV, which is 90% of their mean size, though those over 0.2 eV had the right sign in 93% of pairs. The only three in oxides (Ga₂O₃ and ZnO) were all about 0.4 eV too shallow (34 to 71% of their depth). HSE06's gaps of GaN and AlN are 8% too narrow, and the other hybrids' 5 to 16% too wide. Oxides' gaps may be further off.", "relaxation_energies": "Missed. 20 were too large by 0.17 eV on average (53% of the measured mean), as an offset and not a factor, and the other hybrids' were larger still. In GaN about 0.07 eV of that comes from how the measured ones are defined. Changes within a host were good to 28%, and those over 0.1 eV had the right sign in 96% of pairs. Ten phonon energies were 37% too low, largely as they leave out the ions beyond the cell.", "light": "Missed. All 16 energies were too low, by 0.45 eV on average (17%; DD-r²SCAN's missed by 12% and HISS's by 11%) and by up to 1.3 in ZnO, though changes over 0.2 eV within a host all had the right sign. Ten widths in GaN were within 11% on average, but their order was unreliable.", "cross_sections": "Missed badly. 30 of 44 got a value. The 16 that release under three times their relaxation energy were off by a median factor of 10, and by up to 10⁵. The other 14 were off by a median factor of about 6,000, and by up to 10¹⁰ or more, nearly all too low, as were all 7 at attractive centres.", "barriers": "Missed. The cross-sections' own had a value for only 11, which missed by 0.02 eV on average, or as much as their size. Of the 16 classical barriers on the curves, 8 were under 0.1 eV, and the rest were 0.12 to 2.3 eV. So a high barrier or a small cross-section here doesn't show that the real capture is slow."}, "known_error": "A random sample, of 69 levels of 25 defects, was repeated in HSE06 in a cell about twice as large, at one k-point. In gaps over 2 eV the levels moved by 0.3% of the gap on average, the relaxation energies by 1.5% of their mean and the barriers by 5% of theirs. In narrower gaps those were 1.3%, 7% and 27%, the last mostly in a few cases. Cross-sections typically moved under twofold, but at worst by over 10⁵ (in Ge). By the later, fuller set of those repeats, about one in nine distances between the minima, and one in seven Huang–Rhys factors, moved by 10% or more. Searching 26 crossings in all coordinates changed their barriers by about 20% of their mean, and lowered 5 by over 0.1 eV. In a small cell, VASP's HSE06 repeated 172 sums of the two relaxation energies to 0.3% of their mean in the wider gaps, and to 0.5% in the narrower. In one more it ended in another electronic state, and was 55% higher. A barrier that rests on an extended curve is rough. Searching 61 defects again, with three times the random moves, found a lower state at 7 of their 183 stable charges (4%).", "definitions": "Q is the mass-weighted distance along the straight line from the higher charge's minimum (x = 0) to the lower's (x = 1). A charge's relaxation energy is its energy at the other's structure above its own minimum. Its phonon energy is from the cell's curvature along Q about that minimum, and its Huang–Rhys factor counts the phonons in its relaxation. A barrier on the curves is the least classical energy at which the two states meet, with the carrier at its band's edge. Tunnelling or a crossing off the line can make a real activation energy far lower, and a repulsive centre's field adds to it. Marcus's is (released − λ)²/4λ, for the mean relaxation energy λ, where the two are within twofold. A capture is inverted if it releases more than the final charge's relaxation energy. Light's energies are vertical ones, between the level and that band's edge. They're given where they lie in the gap and both charges keep the carrier on the defect, and don't show that it glows. A width is at half height, for a Gaussian. It takes one vibration along the line for all those in the cell, and so is narrower than they would give wherever soft and stiff ones both take part. A cross-section is for direct capture by many phonons alone, into one final structure, and is the coefficient over √(3kT/m), with the density-of-states mass. It leaves out capture through excited or hydrogen-like states, other vibrations, Auger capture and light, so a real one can be far larger. The carrier is taken to be in its band, though many oxides trap holes by themselves. A host's atom between the sites, with an empty site beside it, has sometimes just swung aside by about 1 Å, with its bonds whole. A small v is a vacancy.", "notes_with_values_in_HSE06_unless_they_name_another_method": ["Some of these results are doubtful; see the notes after them."], "band_gap_eV": {"HSE06": 8.11, "DD-r²SCAN": 10.15, "HISS": 9.45, "r²SCAN": 7.15}, "level_above_valence_band_eV": {"HSE06": 7.6, "DD-r²SCAN": 8.8, "HISS": 8.41, "r²SCAN": 6.74}, "distance_between_the_minima_u½Å": {"HSE06": 2.91, "DD-r²SCAN": 2.96, "HISS": 2.91, "r²SCAN": 3.03}, "longest_move_of_an_atom_Å": {"HSE06": 0.33, "DD-r²SCAN": 0.36, "HISS": 0.35, "r²SCAN": 0.34}, "part_of_each_relaxation_energy_from_ions_beyond_the_cell_eV": 0.39, "states": [{"charge": -1, "net_spin_μB": 0, "structure_in_HSE06": "One Ga lies on a 6-fold site of Al, with 6 O at 1.88 to 2.05 Å. One Si lies between the sites, with 3 O at 1.71 Å. A 6-fold site of Al is empty, 3.29 Å from the Ga and 1.36 Å from the Si. Those two atoms are 2.85 Å apart.", "relaxation_energy_eV": {"HSE06": 2.04, "DD-r²SCAN": 2.23, "HISS": 2.24, "r²SCAN": 2.0}, "phonon_energy_meV": {"HSE06": 48, "DD-r²SCAN": 50, "HISS": 51, "r²SCAN": 47}, "Huang_Rhys_factor": {"HSE06": 38.0, "DD-r²SCAN": 40.0, "HISS": 40.0, "r²SCAN": 38.0}}, {"charge": -2, "net_spin_μB": 1, "structure_in_HSE06": "One Ga lies on a 6-fold site of Al, with 6 O at 1.92 to 2.38 Å. One Si lies between the sites, with 3 O at 1.67 to 1.78 Å. A 6-fold site of Al is empty, 3.18 Å from the Ga and 1.34 Å from the Si. Those two atoms are 2.60 Å apart.", "relaxation_is_a_rough_one_from_an_extended_curve_in": "HSE06, DD-r²SCAN, HISS and r²SCAN", "relaxation_energy_eV": {"HSE06": 2.09, "DD-r²SCAN": 2.33, "HISS": 2.33, "r²SCAN": 2.04}, "phonon_energy_meV": {"HSE06": 41, "DD-r²SCAN": 44, "HISS": 44, "r²SCAN": 39}, "Huang_Rhys_factor": {"HSE06": 45.0, "DD-r²SCAN": 48.0, "HISS": 47.0, "r²SCAN": 45.0}}], "electron_capture": {"reaction": "Ga_Al–Si_Al(-1) + e⁻ → Ga_Al–Si_Al(-2)", "centre": "repulsive", "energy_released_eV": {"HSE06": 0.51, "DD-r²SCAN": 1.35, "HISS": 1.03, "r²SCAN": 0.41}, "barrier_rests_on_an_extended_curve_in": "HSE06, DD-r²SCAN and r²SCAN", "Marcus's_barrier_eV": {"HSE06": 0.29, "DD-r²SCAN": 0.1, "HISS": 0.17, "r²SCAN": 0.32}, "absorbed_light_that_frees_the_carrier_eV": {"HSE06": 2.55, "DD-r²SCAN": 3.58, "HISS": 3.27, "r²SCAN": 2.41}, "direct_multiphonon_cross_section_at_300_K_cm²": {"HSE06": 7.1e-21, "DD-r²SCAN": 1.3e-17, "HISS": 5.7e-19, "r²SCAN": 1.7e-21}, "its_range_among_the_hybrids_in_decades": 3.3, "in_HSE06": {"coupling_eV_per_u½Å": 0.1, "coupling_taken_at": "Ga_Al–Si_Al(-2)", "Sommerfeld_factor_at_300_K": 0.011, "coefficient_at_300_K_cm³_per_s": 1.3e-13, "cross_section_cm²": {"150 K": 1.2e-23, "450 K": 2.2e-19}, "its_activation_energy_near_300_K_eV": 0.24}}, "hole_capture": {"reaction": "Ga_Al–Si_Al(-2) + h⁺ → Ga_Al–Si_Al(-1)", "centre": "attractive", "energy_released_eV": {"HSE06": 7.6, "DD-r²SCAN": 8.8, "HISS": 8.41, "r²SCAN": 6.74}, "barrier_on_the_curves_eV": {"HSE06": "over 2.5", "DD-r²SCAN": "over 2.5", "HISS": "over 2.5", "r²SCAN": "over 2.5"}, "Marcus's_barrier_eV": {"HSE06": "over 2.5", "DD-r²SCAN": "over 2.5", "HISS": "over 2.5", "r²SCAN": "over 2.5"}, "emitted_light_eV": {"HSE06": 5.56, "DD-r²SCAN": 6.57, "HISS": 6.17, "r²SCAN": 4.74}, "its_width_at_0_K_eV": {"HSE06": 0.7, "DD-r²SCAN": 0.72, "HISS": 0.73, "r²SCAN": 0.68}, "doubts_on_the_cross_section": "In HSE06 the capture releases over three times its relaxation energy, where one vibration gives far too little, and other routes usually take over. An attractive centre often captures much faster through its hydrogen-like states.", "direct_multiphonon_cross_section_at_300_K_cm²": {"HSE06": "under 1e-24", "DD-r²SCAN": "under 1e-24", "HISS": "under 1e-24", "r²SCAN": "under 1e-24"}, "in_HSE06": {"coupling_eV_per_u½Å": 0.031, "coupling_taken_at": "Ga_Al–Si_Al(-2)", "Sommerfeld_factor_at_300_K": 31.0}}, "agreement_between_methods": {"the_level_lies": {"in the gap's upper half": "HSE06, DD-r²SCAN, HISS and r²SCAN"}, "the_lower_barrier_on_the_curves_is": {"the electron's": "HSE06, DD-r²SCAN, HISS and r²SCAN"}, "the_electron's_capture_is": {"not inverted": "HSE06, DD-r²SCAN, HISS and r²SCAN"}, "the_hole's_capture_is": {"inverted": "HSE06, DD-r²SCAN, HISS and r²SCAN"}, "range_of_λ_among_the_hybrids_as_percent_of_its_mean": 10}, "atoms_in_HSE06": {"orbital_that_takes_the_carrier": "By Löwdin's projections at x = 0.5 and one k-point, which can make like atoms differ, it has 41% on Ga1 (mostly s), 10% on O2 (mostly p), 9% on Si1 (mostly p), 7% on O5 (mostly p) and 6% on O8 (mostly p), and 2% on the half of the atoms that is furthest from the defect.", "bonds_and_near_distances_that_change_most_Å_from_-1_to_-2": ["O8–Ga1 2.050 → 2.376", "O2–Ga1 1.979 → 2.218", "O2–Al2 1.957 → 1.781", "O7–Ga1 2.023 → 2.148", "O2–Al3 2.066 → 1.945", "Al1–O8 1.970 → 1.865"], "columns": "atom | place at x = 0, in Å from the defect's middle | move to x = 1, in Å | moments at x = 0 and 1, in μB | Bader charges likewise", "nearest_atoms": ["Ga1 | 1.62 -0.96 -0.67 | -0.08 0.00 0.09 | 0.00 0.32 | 2.03 1.47", "Si1 | -0.81 0.48 -0.34 | 0.16 -0.08 0.03 | 0.00 0.12 | 1.79 1.71", "O1 | -1.70 1.86 0.15 | 0.02 -0.05 -0.05 | 0.00 0.01 | -1.73 -1.73", "O2 | 0.80 0.61 0.20 | 0.00 0.31 0.12 | 0.00 0.11 | -1.65 -1.71", "O3 | -1.56 -0.97 0.16 | -0.01 -0.03 0.00 | 0.00 0.01 | -1.73 -1.74", "O4 | 3.29 -1.02 0.19 | 0.01 0.00 0.01 | 0.00 0.03 | -1.61 -1.63", "O5 | 0.61 -2.31 0.19 | -0.05 -0.16 0.00 | 0.00 0.10 | -1.61 -1.64", "O6 | 2.40 -2.21 -2.04 | -0.04 0.00 -0.01 | 0.00 0.01 | -1.65 -1.66", "O7 | 2.30 0.39 -2.02 | -0.01 0.03 -0.03 | 0.00 0.04 | -1.65 -1.67", "O8 | 0.18 -1.14 -2.12 | -0.17 -0.11 -0.25 | 0.00 0.05 | -1.66 -1.70", "O9 | -0.04 -0.86 2.45 | 0.01 0.00 -0.03 | 0.00 0.00 | -1.71 -1.71", "O10 | -2.35 0.48 2.45 | 0.01 0.01 0.00 | 0.00 0.00 | -1.71 -1.71", "O11 | -0.04 1.82 2.46 | 0.01 0.04 0.06 | 0.00 0.00 | -1.71 -1.71", "Al1 | -0.80 0.47 -2.70 | 0.04 -0.05 0.00 | 0.00 0.04 | 2.54 2.54", "Al2 | 1.48 1.85 1.56 | 0.01 0.08 0.07 | 0.00 0.01 | 2.59 2.59", "Al3 | 1.63 1.92 -1.18 | 0.00 0.00 0.04 | 0.00 0.01 | 2.58 2.59"]}, "curves_in_HSE06": {"columns": "x | Q in u½Å | the cell's energy in eV above its own minimum, of Ga_Al–Si_Al(-1) | of Ga_Al–Si_Al(-2). Brackets mark a point that the curve leaves out, as one charge's electrons are changing their state there or before it, and a dash one that wasn't obtained.", "points": ["-0.93 | -2.70 | 2.626 | (3.902)", "-0.70 | -2.05 | 1.422 | (2.710)", "-0.48 | -1.40 | 0.622 | (1.912)", "-0.26 | -0.75 | 0.171 | (1.449)", "0.00 | 0.00 | 0.000 | (1.191)", "0.25 | 0.73 | 0.135 | (0.904)", "0.50 | 1.45 | 0.495 | 0.438", "0.75 | 2.18 | 1.012 | 0.110", "1.00 | 2.91 | 1.644 | 0.000", "1.28 | 3.72 | 2.495 | 0.134", "1.59 | 4.64 | 3.682 | 0.616", "1.88 | 5.47 | 5.078 | 1.433", "2.16 | 6.28 | 6.762 | 2.622"]}, "host_crystal": {"primitive_cell_Å": ["-4.7596 0.0000 0.0000", "2.3798 -4.1219 0.0000", "-2.3798 1.3740 4.3321"], "supercell_matrix": [[-2, -3, -1], [0, 2, -1], [3, 0, -1]], "nearest_image_Å": 12.7, "means_over_directions_in_r²SCAN": {"optical_permittivity": 3.1, "static_permittivity": 10.1, "mean_longitudinal_optical_phonon_meV": 108}, "masses_of_one_band_and_valley_in_HSE06": {"electron": {"density_of_states": 0.38, "harmonic_mean": 0.38}, "hole": {"density_of_states": 2.1, "harmonic_mean": 0.9}}}, "notes_on_the_results": {"notes_with_values_in_HSE06_unless_they_name_another_method": ["This Ga_Al–Si_Al(-1) lies 0.15 eV above the lowest that was found at that charge, and so is metastable. The level between the two charges' lowest states is at 7.75 eV from the valence band's edge.", "In Ga_Al–Si_Al(-1), Si has left its site.", "In Ga_Al–Si_Al(-2), Si has left its site.", "Ga_Al–Si_Al(-2) is never the lowest charge (a negative U), by at least 0.43 eV: -1 and -3 are equal at 7.32 eV from the valence band's edge."]}, "run_times": ["HSE06 relaxation and search for lower electronic states in our DFT code, 4 runs (190 atoms): 19 to 23 s each on one H100.", "HSE06 in our DFT code: both charges' relaxations, the points of both curves, and the searches for lower electronic states (190 atoms): 180 s on one H100.", "HSE06 relaxation of the perfect supercell, and band edges in the primitive cell, in our DFT code (190 atoms): 22 s on one H200.", "HSE06 electron–phonon couplings with the band edges in our DFT code (190 atoms): 77 s on one H100.", "DD-r²SCAN in our DFT code: both charges' relaxations, the points of both curves, and the searches for lower electronic states (190 atoms): 217 s on one H100.", "DD-r²SCAN relaxation of the perfect supercell, and band edges in the primitive cell, in our DFT code (190 atoms): 14 s on one H200.", "HISS in our DFT code: both charges' relaxations, the points of both curves, and the searches for lower electronic states (190 atoms): 209 s on one H100.", "HISS relaxation of the perfect supercell, and band edges in the primitive cell, in our DFT code (190 atoms): 28 s on one H200.", "r²SCAN in our DFT code: both charges' relaxations, the points of both curves, and the searches for lower electronic states (190 atoms): 870 s on 32 vCPUs (AMD EPYC 9755).", "r²SCAN relaxation of the perfect supercell, and band edges in the primitive cell, in our DFT code (190 atoms): 12 s on 32 vCPUs (AMD EPYC)."]}